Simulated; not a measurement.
{"step": "ZrI4* + SiI3* → ZrI3* + SiI4*", "face": "ZrSi₂(021)", "about": "Part of a network of reactions for the thermal atomic layer deposition of ZrSi2 on itself. The slab was cut from the crystal at rev-vdW-DF2's lattice (a = 3.698, b = 14.789, c = 3.674 Å), and is 8.9 Å thick, with its lowest 56% of atoms held and Si outermost. In rev-vdW-DF2 it had the lowest surface energy, by only 2.8%, of 36 endings of 9 low-index faces that aren't polar, each in its smallest cell, at chemical potentials midway between those of the film's equilibria with its two neighbouring solids. In rev-vdW-DF2's tests of this slab with Cl, CO and an adatom, a finer k-mesh than the energies' moved an energy of adsorption by up to 0.02 eV (1.3%), a wider cell (where the site was the same) by 0.03 eV (2.3%), and more held layers by 0.10 eV (7.1%), where the percentages are of those energies' mean size. By rev-vdW-DF2's static energies this ending would take up more Si even at the film's Si-poor limit, so a lone fragment here binds to a face that would probably be partly covered.", "method": "Plane-wave PAW DFT in our DFT code. rev-vdW-DF2 made the structures and vibrations, from starts that learned potentials proposed, and r²SCAN+rVV10, optB88-vdW and RPBE are single points on those structures. optB88-vdW is close kin to rev-vdW-DF2, so their agreement shows little, and RPBE has no dispersion, so it binds large fragments too weakly. A star marks what is adsorbed. Each fragment is alone in its cell on a clean face, where a film that grows is crowded and rough. Energies are electronic, with no zero-point energy unless they say so. The slab is Zr30Si60, with its lowest 50 atoms held, in a cell of 1.53 nm² by 27.5 Å, with a dipole correction. Its k-mesh is 2×2 shifted for structures and 2×2 shifted for energies, which are extrapolated from a Gaussian smearing of 0.2 eV. Each energy had a search for lower electronic states. rev-vdW-DF2's also tested for a magnet, and the other methods have spin only where it found one. Wavenumbers are with the slab held still, so by the reduced mass the stretch of a bond to one of its atoms is too low, by up to about half where that atom is much the lighter. Reactants and products are each at their lowest found, and apart, from runs that aren't among those timed here. For a metal complex that any cycle doses, a whole silane, H2, O2, O3 and N2O, that is only among the forms in which it lands from the gas. Atoms count as bonded within 1.22 times the sum of their covalent radii plus 0.1 Å, and hollows of different stacking aren't told apart.", "search": "The learned potential PET-MAD began 18 scans and 40 guesses with the bonds half made, and refined the lowest, which it also tried at 24 other places. Another learned potential climbed from 32 copies of the lowest tops. DFT tried 2 of the lowest paths, and a lower one may exist. Moves between sites and conformers are taken to be faster than the step. One calculator jumped between all these structures, which is the likely cause of any warning on its trajectory's energy.", "known_errors": ["Against 15 barriers of small molecules on Ru, Rh, Ir and NiAl, derived from measurements (three are those of functionals that match molecular beams, one of them RPBE), the mean absolute error was 0.41 eV (46% of the mean size) in rev-vdW-DF2, 0.50 (55%) in r²SCAN+rVV10, 0.35 (39%) in optB88-vdW and 0.16 (18%) in RPBE. On average rev-vdW-DF2 put the 7 from the gas 0.56 eV (77%) too low, the 5 splittings on the surface 0.29 eV (31%) too low and the 3 recombinations 0.28 eV (22%) too high. In rev-vdW-DF2, 29 differences between them of over 0.2 eV (0.87 on average) were 58% off, and 86% had the right sign. So rev-vdW-DF2 missed our pass mark (0.2 eV and 25%, with differences under 50% off and 85% right in sign). RPBE met it. Trends between faces are barely tested. No measured case had a halogen, a precursor or a large ligand, or was on Mo or a silicide.", "In all 26 whole reactions that were checked against tabulated enthalpies (of metal halides, carbonyls and RuO₄), all four methods put the way from the gaseous precursor to the film too far uphill, by a mean 1.6 to 1.9 eV a molecule (47% to 57% of the mean size). Their spread doesn't show this error, and how it's shared among the steps is unknown.", "A random 162 steps were searched again on PET-MAD alone, about three times as hard and from another seed. In rev-vdW-DF2 its top was over 0.1 eV lower (about 14% of a typical barrier) in 24, and that much higher in 11. Only 10 of the lower ones were converged saddles that lead to the products, and those were at most 0.5 eV lower.", "As a test of the program alone, VASP made r²SCAN+rVV10 single points on the same structures for 1099 steps of smaller fragments without spin. Its barriers differed from our DFT code's by a mean 0.004 eV (0.6% of their mean size), and by at most 0.03."], "outcome": "On the lowest proposed path DFT found no saddle, and its start relaxed straight to the products. The top is no stationary point: DFT relaxed it with its reacting coordinates held where PET-MAD's path was highest, and with springs on any other bond within the adsorbate that was about to part. Its distances from the slab were held too, as a first relaxation slid away from that point or was otherwise unsound.", "top_above_the_reactants_eV": {"r²SCAN+rVV10": 0.4, "optB88-vdW": 0.45, "RPBE": 0.76}, "reaction_energy_eV": {"rev-vdW-DF2": 0.2, "optB88-vdW": 0.33, "RPBE": 0.51, "signs": "agree"}, "rates": {"about": "By transition-state theory, at kT/h over the highest in free energy of the top and the two sides, with no tunnelling, diffusion or count of equivalent paths. Where two fragments meet, a constant is per site, and is to be multiplied by both coverages. The adsorbate's atoms vibrate harmonically on a rigid slab, with imaginary modes and those under 50 cm⁻¹ raised to that, which understates the entropy of what is loosely bound.", "°C": [200, 300, 400], "forward": {"rev-vdW-DF2_zero_point_change_to_the_top_eV": -0.02, "rev-vdW-DF2_prefactor_over_the_top_at_300_°C_per_s": "2.8e+12", "log10_rate_constant_per_s": {"rev-vdW-DF2": [7.7, 8.5, 9.1], "r²SCAN+rVV10": [7.7, 8.7, 9.3], "optB88-vdW": [7.7, 8.6, 9.2], "RPBE": [4.5, 5.9, 6.9], "range": [3.2, 2.8, 2.4], "range_without_RPBE": [0.0, 0.2, 0.2]}}, "backward": {"rev-vdW-DF2_zero_point_change_to_the_top_eV": -0.01, "rev-vdW-DF2_prefactor_over_the_top_at_300_°C_per_s": "7.0e+12", "log10_rate_constant_per_s": {"rev-vdW-DF2": [10.1, 10.6, 11.0], "r²SCAN+rVV10": [13.0, 13.1, 13.1], "optB88-vdW": [11.6, 11.9, 12.0], "RPBE": [10.3, 10.8, 11.1], "range": [2.9, 2.5, 2.1], "range_without_RPBE": [2.9, 2.5, 2.1]}}}, "in_rev-vdW-DF2": {"apart": {"ZrI4*": "Zr to 2 Si and 2 Zr; I to 1 Si and 1 Zr; I to 1 Zr", "SiI3*": "Si to 1 Si; I to 1 Zr (×2)", "ZrI3*": "Zr to 3 Si and 3 Zr; I to 1 Zr (×3)", "SiI4*": "I to 1 Zr (×3); Si to 1 Si"}, "along_the_path": {"top": {"eV_against_the_top_on_the_structures_mesh": 0.0, "parting_Zr1–I2_Å": 2.91, "forming_I2–Si7_Å": 2.95, "bonded": "Zr to 1 Si; I to 1 Zr (×2); I to 1 Si and 1 Zr (×2); Si to 1 Si"}, "after": {"eV_against_the_top_on_the_structures_mesh": -1.25, "parting_Zr1–I2_Å": 4.68, "forming_I2–Si7_Å": 2.47, "bonded": "Zr to 3 Si and 3 Zr; I to 1 Zr (×5); Si to 1 Si; I to 1 Si and 1 Zr"}}, "at_the_top": {"bonds_to_the_slab_Å": {"Zr1–Si(s)": [2.62], "I2–Zr(s)": [3.35], "I5–Si(s)": [2.67], "I5–Zr(s)": [3.14], "I6–Zr(s)": [3.45], "Si7–Si(s)": [2.35], "I9–Si(s)": [2.63], "I9–Zr(s)": [3.01]}, "own_bonds_Å": {"Zr1–I2": 2.91, "Zr1–I3": 2.73, "Zr1–I4": 2.76, "Zr1–I5": 3.08, "I2–Si7": 2.95, "I6–Si7": 2.54, "Si7–I8": 2.54, "Si7–I9": 3.0}, "bader_charge_e": -0.72, "bader_charges_e": {"Zr1": 1.66, "I2": -0.45, "I3": -0.49, "I4": -0.51, "I6": -0.38, "Si7": 0.64, "I8": -0.35, "I9": -0.38}, "work_function_eV": {"clean": 4.93, "with_it": 4.66}, "d_band_centre_of_the_bonded_atoms_when_clean_eV": 1.3, "largest_move_of_a_slab_atom_Å": 0.36, "wavenumbers_cm-1": "40i 10 16 24 25 28 31 33 37 46 50 53 63 65 69 78 85 88 94 105 110 123 145 201 225 305 340", "structure_Å": "Zr1 0.00 0.00 1.98; I2 1.18 -2.66 2.06; I3 1.92 1.27 3.45; I4 -2.36 -0.76 3.20; I5 -1.24 2.80 1.63; I6 4.98 -1.09 2.43; Si7 4.03 -3.32 1.68; I8 3.69 -5.11 3.46; I9 6.85 -4.34 1.52; Si(s) 0.60 -0.38 -0.54; Zr(s) 0.68 -3.21 -1.20; Zr(s) -0.29 4.02 -1.10; Si(s) -2.18 1.91 -0.71; Zr(s) 5.23 -0.88 -1.01; Si(s) 3.44 -3.04 -0.58; Zr(s) 7.97 -3.35 -1.10; Si(s) 6.09 -5.49 -0.72"}}, "notes": ["Whatever has over nine atoms other than H, or touched its own image, is in a wider cell than the rest. Each energy is taken against its own cell's clean slab.", "Past the top further bonds part, to give ZrI3* + SiI3* + I*, so the path doesn't end at the equation's products, and any backward rate follows only from detailed balance.", "In r²SCAN+rVV10 the top lies below the reactants or the products, so the barrier is only the rise to the higher of those."], "run_times": ["a search for a fragment's poses with the learned potential PET-MAD (95 atoms): 814 s on 16 vCPUs (AMD EPYC).", "a search for a step's saddles with the learned potential PET-MAD (99 atoms): 2,529 s on 16 vCPUs (Intel Xeon).", "rev-vdW-DF2 search for a saddle and its ends in our DFT code, with the learned potential PET-MAD choosing the steps, 3 runs (99 atoms): 1,175 to 7,887 s each on 16 vCPUs (AMD EPYC, Intel Xeon).", "rev-vdW-DF2 relaxation of a slab in our DFT code (90 atoms): 52 s on 16 vCPUs (AMD EPYC).", "rev-vdW-DF2 single point on a slab in our DFT code, with a search for lower electronic states, 3 runs (90 to 99 atoms): 38 to 331 s each on 16 vCPUs (AMD EPYC, Intel Xeon).", "r²SCAN+rVV10 single point on a slab in our DFT code, with a search for lower electronic states, 2 runs (90 to 99 atoms): 129 to 189 s each on 16 vCPUs (AMD EPYC, Intel Xeon).", "optB88-vdW single point on a slab in our DFT code, with a search for lower electronic states, 2 runs (90 to 99 atoms): 42 to 83 s each on 16 vCPUs (Intel Xeon).", "RPBE single point on a slab in our DFT code, with a search for lower electronic states, 2 runs (90 to 99 atoms): 39 to 44 s each on 16 vCPUs (AMD EPYC, Intel Xeon).", "searches for saddles and their ends with a learned potential, and not DFT (99 atoms): 22 s on one shared H100.", "rev-vdW-DF2 relaxation of a held top in our DFT code, with the learned potential PET-MAD choosing the steps (99 atoms): 67 s on 16 vCPUs (AMD EPYC).", "rev-vdW-DF2 force constants of an adsorbate by finite differences in our DFT code, 2 runs (99 atoms): 396 to 727 s each on 16 vCPUs (AMD EPYC, Intel Xeon)."]}